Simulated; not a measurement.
{"formula": "TaNb12Au3", "space_group": "Pmmm", "property": "relaxed structure and formation energy", "method": {"name": "r²SCAN", "program": "our DFT code", "known_error": "On alloys and other crystals with few anions or none in our tests, it missed measured formation enthalpies by 0.05 eV per atom and volumes by 1.5% on average. Its competing phases and elements may have used any of our builds. Put on one zero, their energies agreed within 0.13 meV per atom in nine of ten, but about one magnetic run in fifty ended in another state."}, "notes": ["A learned potential took the relaxation's first steps, and DFT finished it. No distortion of lower symmetry was looked for, except any that an order of spins or orbitals brings, so the crystal may be unstable against one.", "The values with spin–orbit coupling rest on a further run, with no atom moved. All the others leave it out. In our tests on six compounds, our DFT code and VASP differed by 0.01 eV per atom on average in the coupling's effect on the formation energy.", "The hull is built from a list of measured and predicted phases of these elements, in the same method. Most of those were relaxed by a learned potential and then loosely by DFT, which in a few left the potential's cell as it was.", "In our tests the cohesive energies of 22 transition metals missed by 0.4 eV per atom on average, and a compound carries its elements' errors in proportion.", "The states at the Fermi level are averaged over about 0.1 eV.", "A label such as Nb1 counts that element's sites, in the structure's order.", "The formation energy is relative to bcc Ta, bcc Nb and fcc Au.", "Our list of phases has no other structure of this formula, so none was compared."], "values": {"formation_energy_eV_per_atom": -0.121, "energy_above_hull_meV_per_atom": 0, "cohesive_energy_eV_per_atom": 6.08, "band_gap_eV": 0.0, "states_at_fermi_level_per_eV_per_atom": 1.06, "unenhanced_sommerfeld_coefficient_mJ_per_K2_per_mol_of_atoms": 2.5, "density_g_per_cm3": 10.93, "volume_Å3_per_atom": 17.91, "magnetic_order": "none", "formation_energy_with_spin_orbit_eV_per_atom": -0.148, "band_gap_with_spin_orbit_eV": 0.0, "states_at_fermi_level_with_spin_orbit_per_eV_per_atom": 1.06, "dimensions_of_bonding": 3, "is_polar": false, "nearest_neighbours_Å": {"Nb–Nb": 2.54, "Nb–Au": 2.91, "Ta–Nb": 2.91}, "neighbours": {"Ta": "12 Nb (4 at 2.91, 4 at 2.92 and 4 at 2.94 Å) [icosahedron]", "Nb1 and Nb3": "10 Nb (2 at 2.57 to 2.67 and 8 at 3.19 to 3.22 Å), 2 Ta at 2.92 to 2.94 Å and 2 Au at 2.92 to 2.94 Å", "Nb2 and Nb4": "10 Nb (2 at 2.54 to 2.63 and 8 at 3.19 to 3.22 Å) and 4 Au at 2.91 to 2.94 Å", "Nb5": "10 Nb (2 at 2.59 to 2.65 and 8 at 3.19 to 3.22 Å), 1 Ta at 2.91 Å and 3 Au at 2.93 Å", "Au1 and Au2": "12 Nb at 2.91 to 2.94 Å [icosahedron]"}, "lowest_mixture_of_other_formulas": [{"formula": "Nb13Au3", "space_group": "Pmmm", "share_of_atoms": 0.809, "formation_energy_eV_per_atom": -0.11, "structure_is_by_analogy": true}, {"formula": "Ta4Nb4Au", "space_group": "I4/mmm", "share_of_atoms": 0.141, "formation_energy_eV_per_atom": -0.072, "structure_is_by_analogy": true}, {"formula": "Nb3Au2", "space_group": "I4/mmm", "share_of_atoms": 0.051, "formation_energy_eV_per_atom": -0.193, "structure_is_from": "the Materials Project"}], "energy_above_that_mixture_meV_per_atom": -12}, "structure": {"cell": {"a": 5.235, "b": 5.236, "c": 10.454}, "sites": [["Ta", "1a", 0, 0, 0], ["Nb", "2k", 0.2454, 0.5, 0], ["Nb", "2l", 0.2504, 0.5, 0.5], ["Nb", "2s", 0.5, 0, 0.1271], ["Nb", "2s", 0.5, 0, 0.3783], ["Nb", "4u", 0, 0.2471, 0.2489], ["Au", "1c", 0, 0, 0.5], ["Au", "2t", 0.5, 0.5, 0.2504]], "relaxed_in": "r²SCAN", "before_relaxation": {"source": "a guess, made by putting other elements into another crystal's structure, and relaxing or resizing it with learned potentials", "space_group": "Pmmm", "cell": {"a": 5.231, "b": 5.258, "c": 10.462}, "sites": [["Ta", "1a", 0, 0, 0], ["Nb", "2k", 0.2443, 0.5, 0], ["Nb", "2l", 0.251, 0.5, 0.5], ["Nb", "2s", 0.5, 0, 0.1275], ["Nb", "2s", 0.5, 0, 0.3793], ["Nb", "4u", 0, 0.2485, 0.2496], ["Au", "1c", 0, 0, 0.5], ["Au", "2t", 0.5, 0.5, 0.2484]]}}, "notes_on_the_results": {"notes": ["The relaxed crystal is itself among the listed phases, one built by analogy with a form of TaNb₁₂In₃.", "No lower state came from starting with parallel or opposed spins."]}, "run_times": {"relaxation_and_ground_state": ["The learned potential PET-MAD, first guess at the structure, which DFT may not use (16 atoms): 12 s on 4 vCPUs (Intel Xeon).", "Our DFT code, r²SCAN single point, 3 runs (16 atoms): from 18 s (36 k-points, spin-polarised) to 21 s (128 k-points, light settings) on 4 vCPUs (AMD EPYC), summing to 58 s.", "Our DFT code, r²SCAN single point, 19 runs: from 11 s to 30 s (both of those: 16 atoms, 144 k-points, spin-polarised, light settings) on 16 vCPUs, summing to 5.5 min.", "Our DFT code, r²SCAN relaxation (16 atoms, 144 k-points, 5 steps): 21 s on 16 vCPUs (AMD EPYC).", "Our DFT code, r²SCAN single point with band energies (16 atoms, 180 k-points, bands at 170 k-points): 15 s on 16 vCPUs (AMD EPYC).", "Our DFT code, r²SCAN single point with density of states (16 atoms, 64 k-points, 512-point k-mesh for the density of states): 16 s on 16 vCPUs (AMD EPYC).", "Our DFT code, r²SCAN+SOC single point with density of states (16 atoms, 64 k-points, 512-point k-mesh for the density of states): 53 s on 16 vCPUs (AMD EPYC).", "Together these used 2.0 vCPU-hours."]}}